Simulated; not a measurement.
{"formula": "C", "space_group": "R-3m", "property": "surface energy and work function", "of": {"face": "(0 0 0 1)", "termination": "C, with C at 3.35 Å beneath it as cut"}, "method": {"name": "r²SCAN+rVV10 on a slab", "program": "dft", "known_error": "In our r²SCAN tests, work functions were 0.2 eV too low on average and up to 0.7 (37 faces of 16 crystals), and five elements' mean surface energies within 21% of measurement; compounds' are untested."}, "notes": ["The surface stress is rough: in our test on one face of a metal, it went from 0.8 to 1.9 N/m with the mesh and the thickness.", "Layers, chains or molecules can stay where the learned potential left them, with forces under the limit, so the outer atoms' moves are unsure.", "The cut breaks no bond between nearest neighbours.", "The slab is bare and stoichiometric. A learned potential (PET-OMat) chose its cut and starting positions, from which r²SCAN+rVV10 relaxed it. A reconstruction may have been missed, and no other thickness was tried."], "caution": "The crystal's structure or ground state is in some doubt; see the notes after the results.", "values": {"surface_energy_J_per_m2": 0.21, "cleavage_energy_meV_per_A2": 26.0, "work_function_eV": 4.31, "tensile_surface_stress_averaged_over_directions_N_per_m": 0.0, "outer_atoms_move_out_from_slab_middle_A": {"C": 0.0}}, "measured": ["Measured on C (graphite, P63/mmc): surface energy 0.11 J/m² ((0001) face, basal plane, approximate).", "Measured on C (graphite): work function 4.47 eV ((0001) face, highly oriented pyrolytic graphite, tape-cleaved reference, UPS).", "Measured on C (graphite (HOPG), P63/mmc): work function 4.56 eV ((0001) face, UPS secondary electron cut-off)."], "structure": {"cell": {"a": 2.455, "c": 10.049}, "sites": [["C", "6c", 0, 0, 0.1667]], "relaxed_in": "r²SCAN+rVV10", "starting_structure": "a measured one from the Crystallography Open Database", "slab": {"atoms": 10, "thickness_A": 16.7, "surface_cell": {"a": 2.46, "b": 2.46, "gamma": 120.0}}}, "ground_state": {"method": "r²SCAN+rVV10", "program": "dft", "energy_above_hull_meV_per_atom": 0, "magnetic_order": "none"}, "notes_on_the_results": {"notes": ["The remaining notes are on the crystal's structure and ground state.", "The ground state's bands, in r²SCAN+rVV10, touch or overlap only slightly, and that functional can close a real gap."]}, "run_times": {"this_property": ["The learned potential PET-OMat, first guess at the structure, which DFT may not use (2 atoms): 7 s on 4 vCPUs (AMD EPYC).", "The learned potential PET-OMat, screening and relaxations of candidate slabs (at most 128 atoms, 12 faces): 2.1 min on 16 vCPUs (AMD EPYC).", "r²SCAN+rVV10 relaxation in a fixed cell (10 atoms, 225 k-points, cell with vacuum, 5 steps): 7 s on 16 vCPUs (AMD EPYC).", "r²SCAN+rVV10 single point, 2 runs: 9 s (2 atoms, 9,680 k-points) and 10 s (10 atoms, 484 k-points, cell with vacuum) on 4 vCPUs (AMD EPYC).", "r²SCAN+rVV10 single point with band energies (10 atoms, 484 k-points, bands at 32 k-points, cell with vacuum): 16 s on 4 vCPUs (AMD EPYC).", "Together these used 38 vCPU-minutes."]}}